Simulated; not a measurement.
{"formula": "PuHfBr6", "space_group": "C2/m", "property": "magnetic ground state among collinear orders", "method": {"name": "r²SCAN+rVV10", "program": "dft", "known_error": "On compounds of Ce, Yb and the actinides in our tests, it told rightly whether a magnet has a net moment or is an antiferromagnet in 29 of 41, and gave moments to 30 of 43 that have no magnetic order."}, "notes": ["The moments are spins alone, and a site's is that within a sphere whose radius is about 0.4 of its atom's shortest bond.", "The values with spin–orbit coupling rest on a further run, with no atom moved and the spins started along c. All the others leave it out. A small change in an actinide's spin doesn't show that the coupling matters little.", "A partly filled 5f shell has several states in r²SCAN, and a calculation can end in one that is up to 0.1 eV per atom above the lowest, with another gap and another ranking of the magnetic orders.", "The moments on plutonium are the spins alone, without the orbital moment, which opposes the spin and is usually as large or larger. The real moments on plutonium, and their order, may be quite different, or they may vanish. With five 5f electrons plutonium's real moment is about 1 μB at most, and with six it is zero, so a larger spin here doesn't mean a larger real moment.", "r²SCAN puts the filled 5f levels of plutonium too high and the empty ones too low, so the real gap may be much wider than r²SCAN's, as it was by 1.5 to 2 eV in our tests of three dioxides.", "The ground state's two gaps alone don't show whether spin–orbit coupling has inverted the bands."], "values": {"magnetic_order": "antiferromagnetic", "kind_of_order_is_decided_in_this_method": false, "net_moment_μB_per_formula_unit": 0.0, "site_moments_μB": {"Pu": [5.18, -5.18], "Hf": [0.25, -0.25]}, "with_spin_orbit": {"sizes_of_spin_moments_μB": {"Pu": 4.98, "Hf": 0.27}}, "without_it_on_the_same_k_points": {"sizes_of_spin_moments_μB": {"Pu": 5.18, "Hf": 0.25}}, "list_of_orders": null}, "structure": {"cell": {"a": 6.902, "b": 11.626, "c": 6.781, "beta": 108.65}, "sites": [["Pu", "2a", 0, 0, 0], ["Hf", "2d", 0, 0.5, 0.5], ["Br", "4i", 0.2556, 0, 0.7253], ["Br", "8j", 0.2185, 0.3344, 0.7367]], "relaxed_in": "r²SCAN+rVV10", "starting_structure": "a calculated one from the Alexandria database"}, "ground_state": {"method": "r²SCAN+rVV10", "program": "dft", "energy_above_hull_meV_per_atom": 55}, "notes_on_the_results": {"notes": ["The magnetic order is undecided, since the lowest states are too close to rank with confidence. One of them has a net moment of 6.0 μB per formula unit, and the values are for another. Spins are opposed in all of the Pu–Pu pairs at 6.76 Å and in none at 6.78 Å. The spins form alternating (010) layers, 5.8 Å apart. The pairs that Br bridges at over 140° are Hf–Br–Pu at 5.56 Å (177°), all parallel. With its spins parallel, the net moment is 6.00 μB per formula unit, which counts the spin outside the spheres too.", "This is the lowest state found from 11 collinear starts. With the full k-points, and relaxed only where that promised a gain, this state lies 0.7 meV per Pu below parallel spins. Relaxing this order promised next to no gain, so its structure is the one to which the parallel start relaxed.", "The runs that ranked the magnetic orders may have filled the f orbitals differently, so the energies of the first, rougher runs aren't listed.", "A run with spin–orbit coupling can settle in several states, so it was started both afresh and from the saved density of a run without the coupling. The start from the density gives the values with the coupling, since it ended 36 meV per Pu atom below the fresh start, which had a gap of 0.26 eV. These starts can't rule out a still lower state. Each run that read the density was on the DFT code, and its time includes a repeat of the run that saved it."]}}